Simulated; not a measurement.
{"reaction": "GaCl2Br → GaClBr + Cl", "what": "Loss of Cl from bromodichlorogallium as a radical, in the gas", "about": "Each species is calculated as one uncharged molecule in vacuum, in its lowest form found, whatever its form in a real solid, liquid or vapour. Molecules are chosen to fill series, and some have never been made.", "series": ["Loss of Cl from MCl2Br as a radical, in the gas", "Loss of X from GaBrX2 as a radical, in the gas", "Loss of Cl from GaCl2Z as a radical, in the gas"], "method": {"program": "The DFT code, in Gaussian basis sets, with all electrons and scalar relativity (X2C).", "structures": "Shapes, conformers and spins were searched with the learned potential OrbMol-v2. The lowest few of each spin were then relaxed in PBE0-D3(BJ), which also gave the harmonic vibrations. That used x2c-TZVPPall on C and H, and the energies' basis on other atoms.", "energies": "Single points on those structures, each with a search for lower electronic states, in x2c-TZVPPall (quadruple zeta from K on) with added diffuse functions, and with no counterpoise correction. Open shells are unrestricted, and so is a singlet where that lowers it. Each species has the spin that is lowest in ωB97M-V, which is the main method. ωB97M(2) is a double hybrid.", "CCSD(T)": "On restricted Hartree–Fock orbitals, in x2c-TZVPPall, plus MP2's change on going to x2c-QZVPPall with added diffuse functions. Hf to Hg instead have cc-pwCVTZ-PP and cc-pwCVQZ-PP, with core potentials. The valence is correlated, with any shells just under it, and the rest is frozen. It isn't extrapolated to a complete basis.", "thermal_terms": "An ideal gas at 1 bar, of rigid rotors with PBE0-D3(BJ)'s unscaled harmonic vibrations. The entropy of modes under about 100 cm⁻¹ is damped by Grimme's formula. Only one conformer counts, so entropies and free energies of floppy molecules are rough. All the methods share these terms, and the spin–orbit shift.", "charges_and_bond_orders": "Intrinsic charges and spin populations come from the DFT code's own form of intrinsic atomic orbitals, and bond orders are Wiberg–Mayer indices in similar orbitals.", "spin_orbit_coupling": "Only degenerate radicals' first-order lowering is counted, from their PBE0 orbitals, or for a free atom from the DFT code's built-in PBE atom."}, "check_against_measurements": "This reaction counts as unchecked, as the check had too few cases like it. On 36 measured main-group bond enthalpies (nearly all to H, halogens or alkyls, and none of them to Ga or In), ωB97M-V is off by a mean of 10 kJ/mol (3.1%), and passes the marks that were set beforehand.", "check_of_the_search": "Of 139 random reactions that were searched again, with 2.5 times the effort and other random starts, 0 of 263 species and 2 of 32 saddles came out over 4 kJ/mol lower. The largest fall in a barrier was 41 kJ/mol (13%). The reaction enthalpies moved by a mean of 0.1 kJ/mol (0.04%). That leaves out 1 whose repeat hadn't ended.", "products_less_reactants": {"enthalpy_at_298_K_kJ_per_mol": {"ωB97M-V": 396.1, "PBE0-D3(BJ)": 391.0, "r²SCAN-D4": 392.3, "ωB97M(2)": 400.3, "CCSD(T)": 399.5}, "agreement": "The 5 values agree on its sign. They span 9 kJ/mol, or 2% of ωB97M-V's.", "its_parts_kJ_per_mol": {"ωB97M-V electronic energy": 402.3, "spin–orbit shift": -3.7, "PBE0-D3(BJ) zero-point energy": -4.6, "heating to 298 K": 2.2}, "PBE0-D3(BJ)_entropy_at_298_K_J_per_mol_K": 140, "ωB97M-V_Gibbs_energy_at_1_bar_kJ_per_mol": {"298 K": 354, "500 K": 326, "700 K": 297}, "D3(BJ)_dispersion's_part_of_PBE0's_value_kJ_per_mol": 4.9}, "the_broken_bond_in_PBE0-D3(BJ)": {"ligand": "Cl", "distances_Å": {"Ga–Cl": 2.106}, "bond_order": 0.99, "relaxed_force_constant_N_per_m": 266, "ligand's_intrinsic_charge_e": -0.28, "ligand's_Bader_charge_e": -0.54, "electronic_energy_to_part_the_unrelaxed_fragments_kJ_per_mol": 400, "their_relaxation_afterwards_kJ_per_mol": {"the rest": -4, "the ligand": 0}}, "ceilings_on_the_rate": {"method": "A rough ceiling, as no path was searched: the equilibrium constant, times the rate at which the two products would rejoin if every collision of hard spheres 5 Å across did so, and at most kT/h. A barrier to rejoining, a change of spin or the need to line up makes the real rate lower, perhaps by powers of ten. It's the forward rate alone, in the high-pressure limit, so a small molecule at a reactor's pressure can be far slower, and a surface far faster. The rates aren't checked against measurements, and an error of 10 kJ/mol changes one 8-fold at 300 °C. The methods share their entropies, whose error can be tenfold too, and isn't in the spread.", "200 °C": {"log10_of_the_rate_per_s": {"ωB97M-V": -26.5, "PBE0-D3(BJ)": -26.0, "r²SCAN-D4": -26.1, "ωB97M(2)": -27.0, "CCSD(T)": -26.9}, "spread_across_methods_in_powers_of_ten": 1.0, "in_ωB97M-V": {"set_by": "the products' parting", "ΔH_kJ_per_mol": 396, "log10_of_the_prefactor_of_exp(−ΔH/RT)_per_s": 17.2}}, "300 °C": {"log10_of_the_rate_per_s": {"ωB97M-V": -18.9, "PBE0-D3(BJ)": -18.5, "r²SCAN-D4": -18.6, "ωB97M(2)": -19.3, "CCSD(T)": -19.2}, "spread_across_methods_in_powers_of_ten": 0.8, "in_ωB97M-V": {"set_by": "the products' parting", "ΔH_kJ_per_mol": 396, "log10_of_the_prefactor_of_exp(−ΔH/RT)_per_s": 17.2}}, "400 °C": {"log10_of_the_rate_per_s": {"ωB97M-V": -13.6, "PBE0-D3(BJ)": -13.2, "r²SCAN-D4": -13.3, "ωB97M(2)": -13.9, "CCSD(T)": -13.8}, "spread_across_methods_in_powers_of_ten": 0.7, "in_ωB97M-V": {"set_by": "the products' parting", "ΔH_kJ_per_mol": 396, "log10_of_the_prefactor_of_exp(−ΔH/RT)_per_s": 17.1}}}, "species": [{"species": "GaCl2Br", "name": "bromodichlorogallium", "formula": "BrCl2Ga", "spin": "singlet", "starts_relaxed": {"by the learned potential": 16, "by DFT, until clearly higher": 3}, "in_PBE0-D3(BJ)": {"bonds_to_the_centre": [{"ligand": "Cl", "count": 2, "distances_Å": {"Ga–Cl": 2.106}, "bond_order": 0.99, "relaxed_force_constant_N_per_m": 266, "ligand's_intrinsic_charge_e": -0.28}, {"ligand": "Br", "count": 1, "distances_Å": {"Ga–Br": 2.243}, "bond_order": 1.06, "relaxed_force_constant_N_per_m": 229, "ligand's_intrinsic_charge_e": -0.2}], "angles_degrees": {"Br–Ga–Cl": [120], "Cl–Ga–Cl": [119]}, "centre's_charge_e": {"intrinsic": 0.77, "Bader": 1.55}, "dipole_moment_D": 0.41, "highest_filled_level_eV": -9.01, "orbital_gap_eV": 6.79, "zero_point_energy_kJ_per_mol": 9.2, "entropy_at_298_K_J_per_mol_K": 344, "strongest_harmonic_infrared_bands_[cm⁻¹,km/mol]": [[120, 7], [130, 8], [295, 12], [426, 67], [462, 86]], "atoms_Å": "Ga 0.000 0.000 0.000; Cl 0.562 -1.276 -1.578; Cl -0.023 2.081 -0.321; Br -0.565 -0.846 1.999"}}, {"species": "GaClBr", "name": "bromochlorogallium", "formula": "BrClGa", "spin": "doublet", "⟨S²⟩_in_ωB97M-V": 0.755, "starts_relaxed": {"by the learned potential": 8, "by DFT, until clearly higher": 3}, "in_PBE0-D3(BJ)": {"bonds_to_the_centre": [{"ligand": "Cl", "count": 1, "distances_Å": {"Ga–Cl": 2.157}, "bond_order": 1.04, "relaxed_force_constant_N_per_m": 207, "ligand's_intrinsic_charge_e": -0.29}, {"ligand": "Br", "count": 1, "distances_Å": {"Ga–Br": 2.306}, "bond_order": 1.1, "relaxed_force_constant_N_per_m": 169, "ligand's_intrinsic_charge_e": -0.21}], "angles_degrees": {"Br–Ga–Cl": [120]}, "centre's_charge_e": {"intrinsic": 0.51, "Bader": 1.03}, "centre's_intrinsic_spin_population": 0.66, "dipole_moment_D": 1.62, "highest_filled_level_eV": -7.01, "orbital_gap_eV": 2.85, "zero_point_energy_kJ_per_mol": 4.5, "entropy_at_298_K_J_per_mol_K": 319, "strongest_harmonic_infrared_bands_[cm⁻¹,km/mol]": [[271, 23], [392, 81]], "atoms_Å": "Ga 0.000 0.000 0.000; Cl -0.491 1.162 1.749; Br 2.205 -0.366 -0.564"}}, {"species": "Cl", "name": "chlorine atom", "formula": "Cl", "smiles": "[Cl]", "spin": "doublet", "⟨S²⟩_in_ωB97M-V": 0.752}], "run_times": ["search over shapes, conformers and spins, with the learned potential OrbMol-v2, 2 runs (3 to 4 atoms): 9 to 10 s each on 4 vCPUs (AMD EPYC, Intel Xeon).", "PBE0-D3(BJ) relaxations and vibrations, in the DFT code, 3 runs (1 to 4 atoms): 5 to 230 s each on 4 vCPUs (AMD EPYC, Intel Xeon).", "single points in four functionals, with PBE0's charges and bond orders, in the DFT code, 3 runs (1 to 4 atoms): 7 to 46 s each on 4 vCPUs (AMD EPYC, Intel Xeon).", "CCSD(T) in a triple-zeta basis, and MP2 in a quadruple-zeta one, in the DFT code, 2 runs (3 to 4 atoms): 17 to 25 s each on 8 vCPUs (AMD EPYC).", "CCSD(T) in a triple-zeta basis, and MP2 in a quadruple-zeta one, in the DFT code (1 atoms): 4 s on 4 vCPUs (AMD EPYC).", "PBE0-D3(BJ) single points of the two unrelaxed fragments, in the DFT code (3 atoms): 6 s on 4 vCPUs (AMD EPYC)."]}